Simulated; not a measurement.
{"film": "amorphous sp²-bonded BN", "guest": "Au", "method": "Plane-wave PAW DFT in our DFT code, at Γ, in fixed periodic cells with one added atom of the guest. Many starts were proposed by a learned potential, and r²SCAN found every structure here, with a cutoff of 330 eV, coarse grids and a held total spin. Energies are single points at those structures, with a free spin and the program's search for lower electronic states, in r²SCAN, r²SCAN+rVV10 and PBEsol at 570 eV, and in HSE06 and DD-PBE0 at 510 eV. (The cutoffs are smooth, and the program's warnings quote their upper ends, 10% higher.) Another method may prefer another site, spin or path than r²SCAN's. DD-PBE0 is PBE0 with 1/ε∞ of exact exchange, here 0.27. A full shell with a wide gap was tested for a magnetic state only in r²SCAN. There is no spin–orbit coupling, and no thermal or zero-point term. A cell's highest filled and lowest empty Kohn–Sham levels are given where they lie at the guest, shifted for its images, which can put them outside the gap.", "cells": "The film is modelled by 5 periodic cells, with no surface, which were chosen from 12 for a low energy and a wide gap. Each was built from chosen groups, with no dangling bond, by Wooten, Winer and Weaire's bond switching on our own rough springs, at a chosen 2.1 g/cm³, so its chemistry is assumed, and a deposited film has more defects. The learned potential PET-MAD-S 1.6 then relaxed each, with or without a brief anneal, and kept whichever of 20 or more local disturbances lowered it, and r²SCAN+rVV10 relaxed it to zero stress. This record uses 3 of them.", "check_against_measurements": "We found no measured energy of solution or charge level to check these against. Ten ions' bonds in silica, two silicate glasses and As₂Se₃ were a mean of 3.7% from those in X-ray absorption, and mostly too long, which missed our mark of 3%. The measured ions have compensating charges nearby, which these lack, and six are in a glass of another composition.", "known_errors": "Cells scatter by a median 0.14 eV, and in 10 trials another seed's first search moved the stablest energy by a mean of 0.15 eV (each about 6% of a typical one), and at worst by 0.65 eV. In cells four times as large, 9 energies at charge +1 moved by a mean of 0.02 eV (about 1%), 16 at +2 by 0.10 eV (2%), and 10 at higher charges by 0.25 eV (5%), and at worst by 0.53 eV. About a tenth of charged sites have a potential that is centred away from the guest, and can be further off. VASP's r²SCAN, at the same structures, differed from 21 energies of solution by a mean of 0.04 eV (1.5%). A search twice as hard found a site over 0.1 eV lower for 16 of 81 charges, and ended that much higher for 3. Real films have rarer and deeper sites, and other defects, than a few small cells do, and their density may differ.", "film_alone": {"atoms_in_a_cell": {"B": 66, "N": 66}, "density_g_per_cm3": 2.14, "r²SCAN_permittivity_at_Γ_as_a_median_of_three_cells": {"static": 5.74, "optical": 3.69}, "gap_at_Γ_eV": {"r²SCAN": 2.53, "r²SCAN+rVV10": 2.5, "PBEsol": 1.99, "HSE06": 3.39, "DD-PBE0": 4.33}, "flaws_summed_over_these_cells": {"B with 4 bonds": 2}}, "definitions": "An energy of solution is that of moving one atom from its own crystal (fcc Au, relaxed in each semilocal method on a dense mesh), or from the vacuum, to the lowest site found in a cell. Any electrons go to or from the middle of that method's gap. A real contact sets another Fermi level, and each eV higher adds the charge × 1 eV, so a negative energy needn't mean that the metal dissolves. A charge is the whole cell's, and needn't be the guest's oxidation state. Its images are corrected by Kumagai and Oba's scheme. Charges from −1 to +3 were tried. A learned potential relaxed over 100 starts in a cell, in its voids and its bonds, and at each charge r²SCAN relaxed the lowest few and some others. In cell 3 r²SCAN also started from low sites found there for Ag. The guest replaces no atom, so a slow reaction with the film could end lower. A charge has values only if r²SCAN leaves no loose electron, hole or spin in the film in at least half of the cells, though the film's own bonds may take up or give a pair of electrons. A level under 0 or over the gap lies in a band. Two of the film's atoms count as bonded up to 0.33 Å over their covalent radii's sum, unless both are Si, Ge, B or P and they share two or more N, O or C neighbours. A bond is listed as broken or made only if their distance also changes by over 0.5 Å, and a metal's contacts with metals, Si or Ge aren't listed.", "stablest_charge_at_mid-gap": {"r²SCAN": "−1", "r²SCAN+rVV10": "−1", "PBEsol": "−1", "HSE06": "−1", "DD-PBE0": "−1"}, "its_mean_energy_of_solution_eV": {"from_its_crystal": {"r²SCAN": 1.07, "r²SCAN+rVV10": 1.02, "PBEsol": 1.23}, "from_the_free_atom": {"r²SCAN": -2.35, "r²SCAN+rVV10": -2.8, "PBEsol": -2.5, "HSE06": -1.47, "DD-PBE0": -1.43}}, "references'_moments_μB": {"the_free_atom": 1.0}, "mean_charge_levels_over_the_valence_edge_eV": {"r²SCAN": {"+1/−1": 0.83}, "r²SCAN+rVV10": {"+1/−1": 0.83}, "PBEsol": {"+1/−1": 0.75}, "HSE06": {"+1/−1": 1.57}, "DD-PBE0": {"+1/−1": 2.08}}, "methods_agree_on": {"the_stablest_charge": true, "the_sign_from_its_crystal": true, "the_sign_from_the_free_atom": true}, "by_charge": {"−1": {"mean_from_its_crystal_eV": {"r²SCAN": 1.07, "r²SCAN+rVV10": 1.02, "PBEsol": 1.23}, "mean_from_the_free_atom_eV": {"r²SCAN": -2.35, "r²SCAN+rVV10": -2.8, "PBEsol": -2.5, "HSE06": -1.47, "DD-PBE0": -1.43}, "r²SCAN_lowest_sites": {"cell 1": {"from_its_crystal_eV": 0.18, "charge_correction_in_that_eV": 0.25, "film's_bonds_changed": {"broken": {"B–N": 1}, "made": {"B–N": 2}}, "neighbours_Å": "B 2.03, B 2.67", "guest's_Bader_charge_e": -0.33, "cell's_moment_μB": 0, "atoms_within_3.6_Å_of_the_guest_xyz": "B 0.99 -1.19 1.31; B -2.16 -0.79 -1.34; N -1.77 0.47 -2.03; B 1.30 -0.56 -2.61; N 2.00 -2.09 0.76; B -2.85 0.80 0.50; N -2.99 -0.56 -0.13; N 0.61 -1.49 2.69; N -2.41 1.15 1.85; N 3.26 -0.16 0.00; N 2.26 0.53 -2.34; N 1.45 -1.98 -2.23; B 2.97 -1.54 -0.13; B 3.17 0.66 -1.18; N 0.12 -0.30 -3.47; N -0.50 0.67 3.41; B -1.12 0.47 -3.30; N -1.94 -1.99 -2.18"}, "cell 2": {"from_its_crystal_eV": 1.11, "charge_correction_in_that_eV": 0.3, "film's_bonds_changed": {"broken": {"B–N": 2}, "made": {"B–N": 2}}, "neighbours_Å": "B 2.04, N 2.36, B 2.45, B 2.58", "guest's_Bader_charge_e": -0.3, "cell's_moment_μB": 0, "atoms_within_3.6_Å_of_the_guest_xyz": "B 0.40 -1.97 -0.33; N -0.12 2.34 0.20; B -1.02 -1.02 -1.97; B -0.25 0.21 2.56; B 1.43 2.24 0.06; N -0.39 -2.28 -1.46; N 2.24 1.35 0.95; B -0.98 2.40 1.35; N -0.55 1.64 2.47; N -0.24 -0.24 -3.01; N 1.16 -0.03 2.87; N -1.18 -0.89 2.76; N 1.61 -2.77 0.11; B 1.84 1.18 2.38; B -1.01 3.00 -0.77; N -2.20 2.22 -1.17; N -2.48 -1.14 -1.96; B -0.22 1.27 -3.23; B 3.41 0.50 0.45; B -0.31 -2.09 2.78; B 1.03 -1.04 -3.19; N 3.36 -1.00 0.50; N -0.05 -3.09 1.76"}, "cell 3": {"from_its_crystal_eV": 1.92, "charge_correction_in_that_eV": 0.32, "film's_bonds_changed": {"broken": {"B–N": 1}, "made": {"B–N": 1}}, "neighbours_Å": "B 2.01", "guest's_Bader_charge_e": -0.38, "cell's_moment_μB": 0, "atoms_within_3.6_Å_of_the_guest_xyz": "B -0.37 1.92 -0.46; N 1.05 -2.70 -0.09; B -0.38 -2.88 0.04; N 0.49 2.95 0.18; N -1.33 2.42 -1.43; N 0.24 -0.88 -2.99; B 0.23 0.54 -3.12; N -1.34 -2.79 -1.04; N 1.56 0.92 -2.82; B 0.79 3.00 1.57; B 1.88 -2.66 -1.34; N -0.91 -3.15 1.38; N 2.46 -1.56 -2.08; B 1.76 -0.66 -3.07"}}}, "0": {"mean_from_its_crystal_eV": {"r²SCAN": 1.6, "r²SCAN+rVV10": 1.55, "PBEsol": 1.57}, "mean_from_the_free_atom_eV": {"r²SCAN": -1.82, "r²SCAN+rVV10": -2.27, "PBEsol": -2.16, "HSE06": -1.23, "DD-PBE0": -1.21}, "r²SCAN_lowest_sites": {"cell 1": {"from_its_crystal_eV": 0.78, "film's_bonds_changed": {"broken": {"B–N": 1}, "made": {"B–N": 2}}, "neighbours_Å": "B 2.04, N 2.31", "guest's_Bader_charge_e": -0.13, "cell's_moment_μB": 1.0, "guest's_Hirshfeld_moment_μB": 0.4, "highest_filled_level": {"over_the_film's_valence_edge_eV": -0.07, "share_on_the_guest": 0.29}, "lowest_empty_level": {"over_the_film's_valence_edge_eV": 0.96, "share_on_the_guest": 0.39}, "atoms_within_3.6_Å_of_the_guest_xyz": "B -0.08 -1.95 0.58; N 1.85 -0.93 -1.02; B 1.79 -0.11 -2.27; N 0.67 -2.87 -0.20; N -0.74 -2.32 1.76; B -0.90 -1.15 2.69; B 1.60 -2.35 -1.14; N -1.90 -0.16 2.43; B 3.08 -0.79 0.05; B -1.53 1.24 2.61; N 3.06 0.30 1.17; N 0.84 -0.25 -3.36; N 2.61 1.08 -2.20"}, "cell 2": {"from_its_crystal_eV": 1.96, "film's_bonds_changed": {"broken": {"B–N": 2}, "made": {"B–N": 2}}, "neighbours_Å": "B 2.08, N 2.36, N 2.54, B 2.57, B 2.59, B 2.65", "guest's_Bader_charge_e": -0.04, "cell's_moment_μB": 1.0, "guest's_Hirshfeld_moment_μB": 0.29, "lowest_empty_level": {"over_the_film's_valence_edge_eV": 0.39, "share_on_the_guest": 0.28}, "atoms_within_3.6_Å_of_the_guest_xyz": "B 0.32 -2.03 -0.33; N -0.29 2.34 0.17; N 2.01 1.28 0.89; B 1.24 2.25 0.02; B -1.21 -1.03 -2.05; B -0.41 0.23 2.60; N -0.55 -2.23 -1.42; B -1.14 2.41 1.33; N -0.39 -0.22 -2.98; N -0.69 1.66 2.45; N 0.98 -0.02 2.90; B 1.65 1.18 2.37; N -1.34 -0.88 2.72; N 1.50 -2.78 0.10; B 3.26 0.48 0.42; B -1.18 3.01 -0.79; N 3.22 -1.01 0.49; B 0.90 -1.02 -3.17; N -2.37 2.22 -1.19; B -0.46 -2.07 2.76; N -2.65 -1.13 -1.97; B -0.38 1.29 -3.24; N -0.19 -3.06 1.73; B 2.78 -2.18 -0.38; N 1.75 2.93 -1.07"}, "cell 3": {"from_its_crystal_eV": 2.07, "film's_bonds_changed": {"broken": {"B–N": 4}, "made": {"B–N": 6}}, "neighbours_Å": "N 2.06, B 2.35, N 2.38", "guest's_Bader_charge_e": 0.33, "cell's_moment_μB": 1.0, "atoms_within_3.6_Å_of_the_guest_xyz": "N 0.12 1.98 -0.58; B -1.37 -0.13 1.91; N -1.09 -1.54 1.45; B -0.77 2.39 0.44; N -2.59 0.13 1.19; B 0.77 2.38 -1.72; N -0.63 0.54 2.93; B -2.56 -1.39 0.92; B -2.95 1.13 0.26; B 0.59 -0.19 3.19; N 1.35 1.39 -2.64; N -2.25 2.42 0.16; B -0.28 -2.35 2.31; N -0.34 2.80 1.79; N 2.06 2.35 1.37; N -3.03 -1.77 -0.58; B 2.51 1.27 2.19"}}}, "+1": {"mean_from_its_crystal_eV": {"r²SCAN": 1.95, "r²SCAN+rVV10": 1.87, "PBEsol": 1.71}, "mean_from_the_free_atom_eV": {"r²SCAN": -1.48, "r²SCAN+rVV10": -1.95, "PBEsol": -2.02, "HSE06": -1.22, "DD-PBE0": -1.25}, "r²SCAN_lowest_sites": {"cell 1": {"from_its_crystal_eV": 1.7, "charge_correction_in_that_eV": 0.2, "film's_bonds_changed": {"broken": {"B–N": 1}, "made": {"B–N": 2}}, "neighbours_Å": "N 2.03, N 2.19, B 2.77", "guest's_Bader_charge_e": 0.33, "cell's_moment_μB": 0, "atoms_within_3.6_Å_of_the_guest_xyz": "N 0.57 -1.85 0.60; N -0.15 1.97 -0.95; B -0.61 2.61 0.33; B 1.28 1.94 -1.40; B 2.20 -0.27 -1.66; B -0.16 -2.84 0.01; N 1.52 0.82 -2.34; B 2.81 0.07 0.77; B -2.38 -1.82 0.34; B 1.82 2.36 0.78; B 1.76 -2.25 1.32; N -1.55 -2.75 -0.45; N -2.94 -1.04 -0.69; N 0.48 2.90 1.27; N 3.14 0.11 -0.61; B 0.43 0.38 -3.22; B -2.17 -1.87 -1.60; N 2.01 -1.64 -2.02; N 2.65 1.37 1.50; N -2.11 2.57 0.29; N 2.72 -1.20 1.57; B -3.41 0.24 -0.23; N 0.02 -1.01 -3.34; N -2.57 -1.70 1.68; B -0.78 2.78 -2.00; N -3.28 0.61 1.15; N 2.18 2.72 -0.60"}, "cell 2": {"from_its_crystal_eV": 2.26, "charge_correction_in_that_eV": 0.25, "film's_bonds_changed": {"broken": {"B–N": 1}, "made": {"B–N": 2}}, "neighbours_Å": "N 2.13, N 2.29", "guest's_Bader_charge_e": 0.37, "cell's_moment_μB": 0, "atoms_within_3.6_Å_of_the_guest_xyz": "N -0.13 -1.67 -1.32; N 0.28 1.69 1.53; B -0.69 -2.59 -0.31; B -0.51 2.63 0.79; B -0.25 0.92 2.70; B 1.80 1.76 1.43; B 1.31 -1.74 -2.01; N 2.46 -1.50 -1.03; N -2.87 0.69 0.79; N 0.47 -0.24 3.04; N 1.53 -0.38 -2.72; B 2.60 -0.29 -1.78; B -0.78 -1.56 -2.66; B 0.47 0.42 -3.21; N -2.17 -2.44 -0.21; N -2.82 -0.40 -1.63; B -2.00 0.37 -2.60; B 1.87 -0.33 2.77; B -3.27 0.55 -0.61; N -0.87 -0.24 -3.25; N -0.22 3.35 -0.40; N 2.59 0.72 2.08; B -0.37 -1.41 3.15; N 0.13 -3.53 0.47"}, "cell 3": {"from_its_crystal_eV": 1.88, "charge_correction_in_that_eV": 0.2, "film's_bonds_changed": {"broken": {"B–N": 3}, "made": {"B–N": 5}}, "neighbours_Å": "N 2.08, N 2.31", "guest's_Bader_charge_e": 0.36, "cell's_moment_μB": 0, "atoms_within_3.6_Å_of_the_guest_xyz": "N 0.93 1.85 0.12; N -1.43 -1.81 0.01; B -2.39 -0.89 -0.66; B -0.77 -0.24 2.69; B 0.42 2.56 1.24; N -2.89 0.38 -0.14; N -0.59 -1.61 2.37; B 1.76 2.13 -0.98; B -2.56 0.99 1.16; B -1.64 -2.11 1.48; N 2.26 1.06 -1.91; N -2.14 0.38 2.41; N 0.31 0.37 3.43; B -1.51 -3.03 -0.99"}}}}, "charges_with_no_value": {"+2": "In r²SCAN a hole lies in the film, or in a new bond between its anions, in most or all of the cells.", "+3": "In r²SCAN a hole lies in the film, or in a new bond between its anions, in most or all of the cells."}, "doubts": ["Some of these results are doubtful; see the notes after them."], "notes_on_the_results": {"doubts": ["No lower charge than the stablest was tried.", "At charge −1 in cell 1, the guest binds to or undoes a flaw of the cell's own (B with 4 bonds), which may hold some of the charge, and may be rarer in a real film.", "At charge −1 in cell 2, the film ends 2.75 eV lower in r²SCAN once the guest is taken out again, and that gain isn't counted.", "At charge −1 in cell 3, a site that was lower only by the film's own settling was passed over.", "At charge 0 in cell 1, the guest binds to or undoes a flaw of the cell's own (B with 4 bonds), which may hold some of the charge, and may be rarer in a real film.", "At charge 0 in cell 2, the film ends 2.75 eV lower in r²SCAN once the guest is taken out again, and that gain isn't counted.", "At charge 0 in cell 3, in r²SCAN, r²SCAN+rVV10, PBEsol, HSE06 and DD-PBE0, much of the spin lies in the film, away from the guest.", "At charge 0 in cell 3, the film ends 2.87 eV lower in r²SCAN once the guest is taken out again, and that gain isn't counted.", "At charge +1 in cell 2, the film ends 2.75 eV lower in r²SCAN once the guest is taken out again, and that gain isn't counted.", "At charge +1 in cell 3, a site that was lower only by the film's own settling was passed over."]}, "run_times": ["the guest's starting places, by geometry alone, 3 runs: 12 to 14 s each on 4 vCPUs (AMD EPYC 9755).", "relaxations with a learned potential, and not DFT, 30 runs (133 atoms): 7 to 35 s each on one shared H100.", "relaxations at each charge, in r²SCAN at the searches' cutoff, in our DFT code, 3 runs (133 atoms): 86 to 153 s each on one H100.", "single points in r²SCAN, then r²SCAN+rVV10, then PBEsol, with the search for lower states, in our DFT code, 12 runs (132 to 133 atoms): 33 to 204 s each on 8 vCPUs (AMD EPYC, AMD EPYC 9755).", "single points in HSE06, then DD-PBE0, with the search for lower states, in our DFT code, 3 runs (132 atoms): 12 to 15 s each on one H200.", "relaxations of the film with the guest taken out, in r²SCAN at the searches' cutoff, in our DFT code, 8 runs (132 atoms): 57 to 417 s each on 4 vCPUs (AMD EPYC, AMD EPYC 9755).", "single points in r²SCAN, with the search for lower states, in our DFT code, 8 runs (132 atoms): 40 to 115 s each on 8 vCPUs (AMD EPYC 9755).", "single points in HSE06, then DD-PBE0, with the search for lower states, in our DFT code, 8 runs (133 atoms): 14 to 27 s each on one H100.", "relaxations at each charge, in r²SCAN at the searches' cutoff, in our DFT code, 5 runs (133 atoms): 59 to 322 s each on 4 vCPUs (AMD EPYC 9755).", "single points in HSE06, then DD-PBE0, with the search for lower states, in our DFT code (133 atoms): 695 s on 16 vCPUs (Intel Xeon Platinum 8488C).", "the free atom in r²SCAN, in our DFT code (1 atoms): 26 s on 8 vCPUs (AMD EPYC).", "the free atom in r²SCAN+rVV10, in our DFT code (1 atoms): 33 s on 8 vCPUs (AMD EPYC).", "the free atom in PBEsol, in our DFT code (1 atoms): 16 s on 8 vCPUs (AMD EPYC).", "the free atom in HSE06, in our DFT code (1 atoms): 22 s on 8 vCPUs (AMD EPYC).", "the free atom in DD-PBE0, in our DFT code (1 atoms): 37 s on 8 vCPUs (AMD EPYC 9755).", "the guest's own crystal, relaxed in r²SCAN, in our DFT code (1 atoms): 10 s on 8 vCPUs (AMD EPYC).", "the guest's own crystal, relaxed in r²SCAN+rVV10, in our DFT code (1 atoms): 11 s on 8 vCPUs (AMD EPYC).", "the guest's own crystal, relaxed in PBEsol, in our DFT code (1 atoms): 8 s on 8 vCPUs (AMD EPYC)."]}